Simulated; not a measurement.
{"formula": "Sc5RuGa4", "space_group": "P4/mmm", "property": "orbital make-up of the electronic states", "method": {"name": "r²SCAN, with Löwdin's projections of the states", "program": "our DFT code", "known_error": "In our tests on 61 crystals, our DFT code and VASP agreed within 0.05 eV on a centre and 1 point on a share nine times in ten, but another choice of orbitals often changes a share by 10 to 60% of itself, and typically moves a centre by 0.1 eV, or by 0.3 for an early metal's d and 0.7 for a metal's p."}, "notes": ["Our DFT code projects the states on free atoms' orbitals, made orthogonal by Löwdin's method, and our own script averages over energy, so counts and shares are approximate.", "A shell's centre is the mean energy of the middle 80% of its filled states, over all its element's atoms, and its marks are the means around their 10% and 90% points. Its count includes its share of the bonds, so a formally empty shell has one too.", "Energies are from the Fermi level, and states are counted down to −12 eV, or −17 for Sc 3d, Ga 4s and Ga 4p. A shell may have gaps between its marks, so its centre is a mean and needn't be a level. Weight in a distant band can pull a mark far out, and the centre too.", "Densities of states are of both spins, and are converged to about 5%, except beside narrow peaks and in dips. Those at the Fermi level are averaged over about 0.1 eV, so beside a steep edge they take in its tail.", "The rest of the states lies in shells that aren't named, such as most elements' outer s, or in no orbital, as between the atoms. Most metals' empty p shells aren't projected on, so their neighbours' counts and shares take in part of that weight.", "The d shell of Sc is wide enough to take in part of the neighbours' states, so its weight in the filled states and at the Fermi level can be too high."], "values": {"filled_shells": {"Sc 3d": {"electrons_per_atom": 1.9, "centre_eV": -1.95, "lower_mark_eV": -5.3, "upper_mark_eV": -0.3}, "Ru 4d": {"electrons_per_atom": 7.4, "centre_eV": -2.17, "lower_mark_eV": -3.3, "upper_mark_eV": -1.2}, "Ga 4s": {"electrons_per_atom": 1.2, "centre_eV": -6.7, "lower_mark_eV": -8.4, "upper_mark_eV": -3.5}, "Ga 4p": {"electrons_per_atom": 2.4, "centre_eV": -2.59, "lower_mark_eV": -6.1, "upper_mark_eV": -0.8}}, "states_at_the_fermi_level_per_eV_per_atom": 0.39, "mean_states_per_eV_per_atom_in_ranges_from_the_fermi_level": {"−1.5 to 0 eV": 0.57, "−0.3 to 0 eV": 0.43, "0 to 0.3 eV": 0.33, "0 to 1.5 eV": 0.83}, "shares_at_the_fermi_level_percent": {"Sc 3d": 68, "Ga 4p": 20, "Ru 4d": 4, "Ga 4s": 3, "the rest": 5}, "states_at_the_fermi_level_per_eV_per_atom_of_its_element": {"Sc 3d": 0.53, "Ru 4d": 0.14, "Ga 4s": 0.027, "Ga 4p": 0.19}}, "structure": {"cell": {"a": 3.294, "c": 16.748}, "sites": [["Sc", "1a", 0, 0, 0], ["Sc", "2g", 0, 0, 0.2065], ["Sc", "2g", 0, 0, 0.4102], ["Ru", "1d", 0.5, 0.5, 0.5], ["Ga", "2h", 0.5, 0.5, 0.1036], ["Ga", "2h", 0.5, 0.5, 0.31]], "relaxed_in": "r²SCAN", "starting_structure": "a calculated one from the Alexandria database"}, "ground_state": {"method": "r²SCAN", "program": "our DFT code", "energy_above_hull_meV_per_atom": 20, "magnetic_order": "none"}, "notes_on_the_results": {"notes": ["Within 1.5 eV of the Fermi level the density of states, per eV and atom and averaged over about 0.1 eV, is highest (1.32) at +1.40 eV. Within 1.5 eV of the Fermi level it is lowest (0.32) at +0.20 eV."]}, "run_times": {"this_property": ["Our DFT code, r²SCAN single point with density of states (10 atoms, 363 k-points, 1,600-point k-mesh for the density of states): 20 s on 16 vCPUs (AMD EPYC)."]}}